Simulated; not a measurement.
{"formula": "Nb2Fe3Cu", "space_group": "P6_3/mmc", "property": "relaxed structure and formation energy", "method": {"name": "r²SCAN", "program": "dft", "known_error": "On magnetic metals in our tests, it missed measured formation enthalpies by 0.08 eV per atom and volumes by 2% on average. Its competing phases and elements may have used any of our builds. Put on one zero, their energies agreed within 0.13 meV per atom in nine of ten, but about one magnetic run in fifty ended in another state."}, "notes": ["A learned potential took the relaxation's first steps, and DFT finished it. No distortion of lower symmetry was looked for, except any that an order of spins or orbitals brings, so the crystal may be unstable against one.", "The hull is built from a list of measured and predicted phases of these elements, in the same method. Most of those were relaxed by a learned potential and then loosely by DFT, which in a few left the potential's cell as it was.", "In our tests the cohesive energies of 22 transition metals missed by 0.4 eV per atom on average, and a compound carries its elements' errors in proportion.", "The states at the Fermi level are averaged over about 0.1 eV.", "The formation energy is relative to bcc Nb, ferromagnetic bcc Fe and fcc Cu.", "Our list of phases has no other structure of this formula, so none was compared.", "r²SCAN puts the magnetic metals Cr, Fe and Co too low in energy beside many of their compounds, so one that has been made can seem unstable, most of all where that element is among its competing phases. In our tests, the formation energies of CoSb, Co₂P, Zr₂Co, HfCo₂, FeGe, FeSi and Cr₃Si lay about 0.1 to 0.2 eV per atom above measured ones, but those of Pt's alloys with Cr or Fe (CrPt₃, FePt, FePt₃ and Fe₃Pt) lay about as far below.", "r²SCAN can give a metal moments that are too large, or that the real one lacks, and can choose the wrong order."], "values": {"formation_energy_eV_per_atom": -0.006, "energy_above_hull_meV_per_atom": 19, "cohesive_energy_eV_per_atom": 5.13, "band_gap_eV": 0.0, "states_at_fermi_level_per_eV_per_atom": 0.83, "unenhanced_sommerfeld_coefficient_mJ_per_K2_per_mol_of_atoms": 1.97, "density_g_per_cm3": 8.56, "volume_Å3_per_atom": 13.48, "magnetic_order": "antiferromagnetic", "kind_of_order_is_decided_in_this_method": true, "net_moment_μB_per_formula_unit": 0.0, "dimensions_of_bonding": 3, "is_polar": false, "nearest_neighbours_Å": {"Fe–Fe": 2.37, "Fe–Cu": 2.46, "Nb–Cu": 2.82}, "neighbours": {"Nb": "3 Cu at 2.82 Å, 9 Fe (3 at 2.84 and 6 at 2.85 Å) and 4 Nb (3 at 2.94 and 1 at 3.06 Å)", "Fe": "4 Fe (2 at 2.37 and 2 at 2.45 Å), 2 Cu at 2.46 Å and 6 Nb (2 at 2.84 and 4 at 2.85 Å) [icosahedron]", "Cu": "6 Fe at 2.46 Å and 6 Nb at 2.82 Å [icosahedron]"}, "lowest_mixture_of_other_formulas": [{"formula": "Nb6Fe7", "space_group": "R-3m", "share_of_atoms": 0.424, "formation_energy_eV_per_atom": -0.033, "structure_is_from": "the Materials Project"}, {"formula": "NbFe5", "space_group": "F-43m", "share_of_atoms": 0.326, "formation_energy_eV_per_atom": -0.019, "structure_is_from": "Alexandria"}, {"formula": "NbCu2", "space_group": "P6/mmm", "share_of_atoms": 0.25, "formation_energy_eV_per_atom": -0.02, "structure_is_by_analogy": true}], "energy_above_that_mixture_meV_per_atom": 19}, "structure": {"cell": {"a": 4.817, "c": 8.047}, "sites": [["Nb", "4f", "1/3", "2/3", 0.06], ["Fe", "6h", 0.8305, 0.661, 0.25], ["Cu", "2a", 0, 0, 0]], "relaxed_in": "r²SCAN", "before_relaxation": {"source": "a calculated one from the Alexandria database", "space_group": "P6_3/mmc", "cell": {"a": 4.801, "c": 8.014}, "sites": [["Nb", "4f", "1/3", "2/3", 0.0643], ["Fe", "6h", 0.8295, 0.659, 0.25], ["Cu", "2a", 0, 0, 0]]}}, "run_times": {"relaxation_and_ground_state": ["The learned potential PET-OMat, first guess at the structure, which DFT may not use (12 atoms): 14 s on 4 vCPUs (Intel Xeon).", "r²SCAN single point, 4 runs (12 atoms, spin-polarised): from 19 s (75 k-points) to 5.1 min (240 k-points, light settings) on 4 vCPUs (AMD EPYC), summing to 11 min.", "r²SCAN relaxation, 3 runs (12 atoms, 320 k-points, spin-polarised, 6 steps): 15 to 27 s each on 16 vCPUs, summing to 64 s.", "r²SCAN single point, 5 runs (12 atoms, light settings): from 9 s (320 k-points) to 23 s (245 k-points, spin-polarised) on 4 vCPUs (AMD EPYC), summing to 91 s.", "r²SCAN single point, 16 runs (spin-polarised): from 11 s (12 atoms, 245 k-points, light settings) to 40 s (24 atoms, 120 k-points, light settings) on 16 vCPUs, summing to 6.2 min.", "r²SCAN single point with band energies (12 atoms, 600 k-points, bands at 128 k-points, spin-polarised): 40 s on 16 vCPUs (Intel Xeon).", "Together these used 3.0 vCPU-hours."]}}